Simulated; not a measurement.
{"material": "amorphous Si₀.₇Be₀.₃O₁.₇ on monolayer MoS₂", "family": "amorphous insulators on monolayer channels", "design": {"channel": "MoS2", "host": "Si", "guest": "Be", "share": 0.3, "nitrogen": 0}, "what": "one periodic stack of amorphous Si₀.₇Be₀.₃O₁.₇ and monolayer MoS₂, with two interfaces", "formula": "Be15Mo12H8O89S24Si35", "method": "A stack is periodic, with one perfect trigonal prismatic sheet of 12 formula units between the two faces of a film of the insulator. The film was melted and quenched alone by the learned potential PET-MAD, with every mass set to 25 u, and four hydrogens on each face, which extra anions balance (two H₂O in an oxide). Restraints kept it within 21 Å, the anions apart, and each hydrogen on an anion near its face. That potential, with D3's dispersion, laid the sheet on the film and set the stack's height. Then r²SCAN+rVV10 relaxed its atoms for up to about eight steps at Γ, and r²SCAN at one other k-point lined up the sheet and the film's middle by the potentials at their atoms. The insulator's edges are medians over 6 cells of the glass alone, which PET-MAD quenched and r²SCAN relaxed. They are from PBE0 with 1/ε∞ of exact exchange, in one snapshot of PET-MAD's zero-point and 300 K vibrations. The sheet is cut from the 2H crystal, as r²SCAN+rVV10 relaxes that. Its edges are the free sheet's in HSE06, each moved as spin–orbit coupling moves r²SCAN's. The code is our DFT code, but for the crystal, the spin–orbit shifts and the glass's ε∞, which are VASP's.", "check_against_measurements": {"summary": "This method failed its check, against 20 barriers for holes by photoemission on MoS₂ and WS₂ of one or more layers. A change of insulator was 1.31 eV off (root mean square), where 0.5 was allowed and predicting no change gives 1.28. The values were 1.0 eV off, and the worst, one each of TiO₂ and ZnO, 2.5 eV. Three changes of channel on silica were 0.95 eV off, against 0.57. Six conduction edges by internal photoemission were from 0.4 eV too low to 1.4 eV too high. These figures are from before hydrogen was tethered to the anions in the melt. The channel's gap, which the barrier for electrons subtracts, is unchecked, as are the density, the permittivity and the bonds.", "properties": {}}, "caveats": ["The barriers rest on the dipoles of the film's faces, which the potential and the assumed amount of hydrogen set, and the standard errors leave that out. The potential feels no long-range field, and nothing keeps a film unpolarised. So a stack's barriers are for the film's middle, between faces whose own can differ by 2 eV. An insulator that is grown on a sheet may meet it quite differently, and its screening of the sheet's gap isn't included.", "A stack has a gap if r²SCAN gives it over 0.3 eV at its one k-point. The others are averaged in, and the mean is unsound if they are the majority.", "By our own rule, a cell is partly crystallised if its cations' strongest Bragg peak is over half a perfect crystal's. Glassy ones have 0.15 to 0.4 of it, and some lie between.", "The hybrid's gaps of these glasses can miss those of real films by about 2 eV either way. Silica's is 9.9 eV against a measured 8.9 (Afanas'ev and Stesmans, 2000).", "The quick quench leaves defects in some films, such as molecules of water, or silicon with under four anions."], "against_photoemission": "This very pair wasn't compared. In the check's SiO₂ on monolayer MoS₂, the insulator's conduction edge over the channel's valence edge is 1.41 eV above one group's measured value. In the check's SiO₂ on multilayer MoS₂, the insulator's conduction edge over the channel's valence edge is 0.97 eV above one group's measured value. This design may miss by another amount.", "this_stack": {"electron_barrier_ev": 3.187, "hole_barrier_ev": 3.771, "r2scan_gap_at_one_k_point_ev": 2.103}, "mean_of_all_stacks": {"electron_barrier_ev": 3.12, "hole_barrier_ev": 3.838, "percent_with_a_gap": 87.5}, "partly_crystallised": false, "strongest_bragg_peak_of_the_cations": 0.198, "closest_pair_across_without_hydrogen": {"atoms": "S–Be", "angstrom": 2.43}, "hydrogens_on_no_anion": 0, "oxygens_with_two_or_more_hydrogens": 0, "silicons_with_under_four_anions": 0, "quench_ps": 14.4, "structure_from_learned_potential": {"lattice_angstrom": [[11.0, 0.0, 0.0], [-5.5, 9.526, 0.0], [0.0, 0.0, 27.494]], "sites_fractional": [["Mo", 0.1876, 0.6872, 0.0498], ["S", 0.8535, 0.3536, 0.9929], ["S", 0.8554, 0.3558, 0.1057], ["Mo", 0.3534, 0.0201, 0.0508], ["S", 0.0213, 0.6874, 0.9933], ["S", 0.0205, 0.6868, 0.1065], ["Mo", 0.1872, 0.1862, 0.0499], ["S", 0.8538, 0.8527, 0.9936], ["S", 0.8549, 0.8549, 0.1069], ["Mo", 0.3545, 0.5204, 0.05], ["S", 0.0211, 0.1862, 0.993], ["S", 0.0199, 0.1879, 0.1056], ["Mo", 0.5215, 0.8535, 0.0506], ["S", 0.189, 0.5213, 0.9929], ["S", 0.1874, 0.521, 0.106], ["Mo", 0.5217, 0.3535, 0.0503], ["S", 0.1883, 0.0205, 0.9938], ["S", 0.1868, 0.0207, 0.1069], ["Mo", 0.6889, 0.6866, 0.0507], ["S", 0.3541, 0.3533, 0.9938], ["S", 0.3542, 0.3536, 0.1061], ["Mo", 0.854, 0.0196, 0.0497], ["S", 0.5233, 0.6864, 0.9946], ["S", 0.521, 0.6866, 0.107], ["Mo", 0.6885, 0.1866, 0.0502], ["S", 0.3546, 0.8551, 0.9942], ["S", 0.3538, 0.8533, 0.107], ["Mo", 0.8542, 0.5208, 0.0495], ["S", 0.5205, 0.1852, 0.9945], ["S", 0.5219, 0.1871, 0.107], ["Mo", 0.021, 0.8539, 0.0501], ["S", 0.6872, 0.5204, 0.9936], ["S", 0.6888, 0.5199, 0.1068], ["Mo", 0.0211, 0.3543, 0.0491], ["S", 0.6874, 0.0194, 0.9936], ["S", 0.6887, 0.0203, 0.1067], ["O", 0.6891, 0.3978, 0.5236], ["O", 0.4532, 0.6726, 0.4006], ["O", 0.992, 0.4754, 0.2904], ["O", 0.9301, 0.7433, 0.8816], ["O", 0.9606, 0.4953, 0.3851], ["O", 0.2037, 0.3019, 0.6874], ["O", 0.8004, 0.2263, 0.2041], ["O", 0.0547, 0.3384, 0.6247], ["O", 0.7111, 0.0299, 0.6999], ["O", 0.3087, 0.0215, 0.6016], ["O", 0.8897, 0.8858, 0.2436], ["Si", 0.1255, 0.1456, 0.8144], ["O", 0.7572, 0.0251, 0.2663], ["O", 0.9939, 0.2811, 0.529], ["Be", 0.2307, 0.4441, 0.4764], ["O", 0.2849, 0.5587, 0.8291], ["Si", 0.8789, 0.2541, 0.4843], ["O", 0.7239, 0.1602, 0.5077], ["Si", 0.1679, 0.0257, 0.6054], ["Si", 0.0487, 0.666, 0.6697], ["O", 0.446, 0.2816, 0.6298], ["Si", 0.6504, 0.7006, 0.61], ["Si", 0.6999, 0.8277, 0.789], ["Si", 0.63, 0.8652, 0.689], ["O", 0.5337, 0.3429, 0.2656], ["O", 0.0004, 0.1586, 0.2215], ["Si", 0.3022, 0.7, 0.6882], ["O", 0.9729, 0.0029, 0.4159], ["O", 0.1576, 0.0314, 0.4854], ["O", 0.3539, 0.2037, 0.7257], ["O", 0.1583, 0.3551, 0.29], ["O", 0.2392, 0.7287, 0.3718], ["Si", 0.4358, 0.993, 0.8002], ["Si", 0.1542, 0.813, 0.3613], ["Si", 0.9597, 0.827, 0.8305], ["Si", 0.5355, 0.3682, 0.5042], ["Be", 0.8534, 0.0394, 0.4189], ["O", 0.187, 0.5276, 0.4361], ["Be", 0.0209, 0.479, 0.4301], ["O", 0.6999, 0.839, 0.6419], ["O", 0.3799, 0.4419, 0.7562], ["Si", 0.6925, 0.1177, 0.2433], ["O", 0.2759, 0.5393, 0.6805], ["Be", 0.8531, 0.4943, 0.5081], ["Be", 0.7046, 0.3425, 0.5785], ["O", 0.0106, 0.454, 0.8395], ["O", 0.3013, 0.9587, 0.7652], ["O", 0.2804, 0.1977, 0.8342], ["O", 0.7626, 0.9984, 0.7907], ["Si", 0.2127, 0.4018, 0.6422], ["O", 0.5126, 0.4833, 0.5331], ["O", 0.5934, 0.1803, 0.5842], ["O", 0.5012, 0.3218, 0.8947], ["O", 0.9628, 0.4982, 0.6867], ["O", 0.0951, 0.2705, 0.8298], ["Si", 0.4078, 0.5316, 0.5534], ["O", 0.7742, 0.7106, 0.5774], ["O", 0.9146, 0.4188, 0.4753], ["Si", 0.3144, 0.6849, 0.4145], ["Be", 0.3828, 0.2988, 0.2646], ["O", 0.8011, 0.1266, 0.5933], ["Si", 0.6197, 0.3099, 0.3055], ["Si", 0.2381, 0.175, 0.5164], ["Be", 0.2551, 0.4339, 0.7302], ["O", 0.8466, 0.2609, 0.7484], ["O", 0.1178, 0.4263, 0.755], ["Be", 0.9496, 0.2646, 0.2048], ["Be", 0.5517, 0.8089, 0.5346], ["Be", 0.3516, 0.286, 0.4361], ["Be", 0.1486, 0.2983, 0.231], ["O", 0.642, 0.7776, 0.7342], ["O", 0.2322, 0.7074, 0.7403], ["O", 0.5497, 0.9285, 0.5583], ["O", 0.9356, 0.6424, 0.5279], ["O", 0.5429, 0.0143, 0.2164], ["Be", 0.1367, 0.2161, 0.3122], ["O", 0.3042, 0.5431, 0.517], ["Si", 0.9092, 0.0341, 0.263], ["O", 0.3177, 0.4354, 0.599], ["O", 0.8741, 0.389, 0.5861], ["Si", 0.44, 0.2383, 0.8444], ["O", 0.1335, 0.0506, 0.6618], ["Si", 0.9278, 0.5309, 0.3331], ["O", 0.4035, 0.2177, 0.5246], ["O", 0.9099, 0.1955, 0.4369], ["Be", 0.9687, 0.393, 0.7298], ["Si", 0.126, 0.4753, 0.2677], ["Si", 0.5593, 0.8155, 0.4367], ["O", 0.265, 0.1445, 0.4018], ["O", 0.5934, 0.4227, 0.7116], ["O", 0.4074, 0.7172, 0.9017], ["O", 0.5058, 0.3642, 0.4471], ["O", 0.2948, 0.3081, 0.2218], ["O", 0.5956, 0.7736, 0.4883], ["O", 0.5192, 0.6884, 0.5762], ["O", 0.5761, 0.5621, 0.6423], ["O", 0.7105, 0.423, 0.6282], ["O", 0.5294, 0.3393, 0.7999], ["O", 0.9452, 0.6438, 0.6244], ["O", 0.0604, 0.7774, 0.8023], ["O", 0.2824, 0.2152, 0.3103], ["Si", 0.9349, 0.2803, 0.5832], ["Si", 0.464, 0.3584, 0.7496], ["O", 0.2593, 0.9656, 0.3348], ["O", 0.0936, 0.4083, 0.2123], ["O", 0.6946, 0.938, 0.4118], ["O", 0.016, 0.7068, 0.3292], ["O", 0.6696, 0.2024, 0.2874], ["Si", 0.7326, 0.1005, 0.7537], ["Si", 0.1302, 0.4281, 0.8151], ["O", 0.8176, 0.7846, 0.8003], ["O", 0.4634, 0.8103, 0.6816], ["Be", 0.445, 0.159, 0.6014], ["O", 0.7588, 0.4549, 0.3235], ["O", 0.1018, 0.1133, 0.7556], ["Si", 0.6588, 0.0882, 0.5608], ["O", 0.2468, 0.2983, 0.4766], ["O", 0.501, 0.22, 0.3491], ["O", 0.402, 0.8416, 0.8208], ["O", 0.1132, 0.8624, 0.4113], ["Si", 0.1642, 0.8077, 0.7564], ["O", 0.0393, 0.882, 0.5845], ["O", 0.4099, 0.8253, 0.4476], ["O", 0.2024, 0.7113, 0.6476], ["O", 0.0294, 0.9946, 0.8403], ["O", 0.1678, 0.1489, 0.5697], ["Si", 0.5745, 0.4157, 0.6533], ["O", 0.5789, 0.0741, 0.77], ["O", 0.4443, 0.0922, 0.8449], ["Si", 0.3324, 0.1319, 0.3477], ["O", 0.0629, 0.7812, 0.7091], ["O", 1.0, 0.0835, 0.312], ["Si", 0.4156, 0.7118, 0.8429], ["Si", 0.1987, 0.1562, 0.7069], ["Si", 0.9265, 0.7224, 0.5741], ["O", 0.2656, 0.6292, 0.2674], ["Si", 0.109, 0.0009, 0.429], ["Be", 0.8656, 0.4677, 0.6345], ["O", 0.5689, 0.7402, 0.8259], ["H", 0.2979, 0.6738, 0.2986], ["H", 0.9174, 0.8374, 0.2662], ["H", 0.4793, 0.9284, 0.2327], ["H", 0.3351, 0.3283, 0.1897], ["H", 0.4705, 0.8064, 0.9163], ["H", 0.8852, 0.7662, 0.9071], ["H", 0.0368, 0.5427, 0.8536], ["H", 0.5085, 0.2704, 0.9218]]}, "structure_after_r2scan": {"lattice_angstrom": [[11.0, 0.0, 0.0], [-5.5, 9.526, 0.0], [0.0, 0.0, 27.494]], "sites_fractional": [["Mo", 0.2924, 0.68, 0.0551], ["S", 0.9605, 0.3478, 0.9982], ["S", 0.9592, 0.3455, 0.1105], ["Mo", 0.4598, 0.0153, 0.0547], ["S", 0.1266, 0.6804, 0.998], ["S", 0.1264, 0.6814, 0.1119], ["Mo", 0.2931, 0.1804, 0.0549], ["S", 0.9594, 0.8472, 0.9981], ["S", 0.9604, 0.848, 0.1115], ["Mo", 0.4599, 0.515, 0.0557], ["S", 0.1272, 0.1807, 0.9978], ["S", 0.1268, 0.1795, 0.1115], ["Mo", 0.6272, 0.8476, 0.0552], ["S", 0.2935, 0.5135, 0.9985], ["S", 0.2927, 0.514, 0.1122], ["Mo", 0.6272, 0.3481, 0.0551], ["S", 0.2931, 0.0147, 0.9977], ["S", 0.2933, 0.0139, 0.1118], ["Mo", 0.793, 0.6807, 0.0551], ["S", 0.46, 0.3491, 0.9994], ["S", 0.4598, 0.3472, 0.1123], ["Mo", 0.9596, 0.0143, 0.0547], ["S", 0.626, 0.6805, 0.9983], ["S", 0.6274, 0.6817, 0.1123], ["Mo", 0.7918, 0.1797, 0.0543], ["S", 0.4603, 0.8482, 0.9991], ["S", 0.4596, 0.8481, 0.1117], ["Mo", 0.9599, 0.5149, 0.055], ["S", 0.626, 0.1817, 0.9976], ["S", 0.6261, 0.1806, 0.1109], ["Mo", 0.1269, 0.8475, 0.0546], ["S", 0.7932, 0.5145, 0.9981], ["S", 0.7935, 0.5147, 0.1121], ["Mo", 0.1277, 0.347, 0.0549], ["S", 0.7927, 0.0133, 0.9978], ["S", 0.793, 0.0146, 0.1116], ["O", 0.658, 0.3932, 0.5227], ["O", 0.4225, 0.6726, 0.401], ["O", 0.9674, 0.4787, 0.2963], ["O", 0.8958, 0.7309, 0.881], ["O", 0.9324, 0.5164, 0.3894], ["O", 0.1726, 0.2927, 0.6864], ["O", 0.7898, 0.277, 0.2048], ["O", 0.0252, 0.3339, 0.6243], ["O", 0.681, 0.0238, 0.7], ["O", 0.2794, 0.0181, 0.6012], ["O", 0.8598, 0.9158, 0.2182], ["Si", 0.0975, 0.1362, 0.8143], ["O", 0.7435, 0.0554, 0.2568], ["O", 0.9639, 0.2753, 0.5286], ["Be", 0.2031, 0.4482, 0.4762], ["O", 0.2586, 0.5491, 0.8265], ["Si", 0.8493, 0.2503, 0.4841], ["O", 0.6948, 0.1561, 0.5078], ["Si", 0.1383, 0.0222, 0.6038], ["Si", 0.022, 0.6609, 0.6694], ["O", 0.4182, 0.2798, 0.6281], ["Si", 0.6226, 0.6967, 0.61], ["Si", 0.6747, 0.82, 0.7879], ["Si", 0.6034, 0.8596, 0.6885], ["O", 0.5119, 0.3575, 0.2663], ["O", 0.984, 0.1948, 0.2105], ["Si", 0.2747, 0.6924, 0.6884], ["O", 0.9478, 0.0114, 0.4084], ["O", 0.1193, 0.035, 0.4828], ["O", 0.3233, 0.1911, 0.7231], ["O", 0.1295, 0.3585, 0.289], ["O", 0.2158, 0.7374, 0.3723], ["Si", 0.4078, 0.9812, 0.8028], ["Si", 0.1311, 0.8219, 0.3604], ["Si", 0.9318, 0.8173, 0.8304], ["Si", 0.5055, 0.3661, 0.5029], ["Be", 0.8243, 0.0406, 0.4162], ["O", 0.1578, 0.5324, 0.4367], ["Be", 0.9921, 0.486, 0.4317], ["O", 0.6741, 0.8373, 0.6408], ["O", 0.3491, 0.4272, 0.7552], ["Si", 0.6802, 0.1549, 0.2399], ["O", 0.2472, 0.5313, 0.6806], ["Be", 0.8218, 0.4895, 0.5077], ["Be", 0.6741, 0.3393, 0.5774], ["O", 0.9829, 0.4457, 0.8379], ["O", 0.2755, 0.9491, 0.7669], ["O", 0.2527, 0.191, 0.8345], ["O", 0.7394, 0.991, 0.7899], ["Si", 0.1828, 0.3953, 0.6419], ["O", 0.4825, 0.4782, 0.5339], ["O", 0.5637, 0.1769, 0.5839], ["O", 0.4694, 0.3164, 0.8935], ["O", 0.9338, 0.4927, 0.6861], ["O", 0.0658, 0.2611, 0.8288], ["Si", 0.3791, 0.5287, 0.5534], ["O", 0.7456, 0.7041, 0.5777], ["O", 0.8856, 0.415, 0.476], ["Si", 0.2864, 0.6893, 0.4153], ["Be", 0.3611, 0.3138, 0.2645], ["O", 0.7711, 0.1231, 0.5936], ["Si", 0.5974, 0.3246, 0.3063], ["Si", 0.2068, 0.1758, 0.5145], ["Be", 0.2252, 0.4229, 0.7297], ["O", 0.8163, 0.2539, 0.7488], ["O", 0.0877, 0.4161, 0.754], ["Be", 0.9381, 0.3107, 0.1982], ["Be", 0.5227, 0.8051, 0.5347], ["Be", 0.3248, 0.2917, 0.4347], ["Be", 0.1315, 0.3258, 0.2274], ["O", 0.6184, 0.7716, 0.7328], ["O", 0.2052, 0.699, 0.7407], ["O", 0.5205, 0.9243, 0.5586], ["O", 0.9065, 0.6369, 0.5274], ["O", 0.531, 0.057, 0.2116], ["Be", 0.1098, 0.2152, 0.3056], ["O", 0.2779, 0.545, 0.5172], ["Si", 0.8902, 0.0579, 0.247], ["O", 0.2882, 0.4315, 0.5987], ["O", 0.8447, 0.3852, 0.5852], ["Si", 0.4117, 0.2288, 0.8437], ["O", 0.1004, 0.0425, 0.6603], ["Si", 0.9027, 0.5429, 0.3354], ["O", 0.371, 0.2139, 0.5208], ["O", 0.8795, 0.1935, 0.4361], ["Be", 0.9389, 0.3854, 0.7296], ["Si", 0.105, 0.4889, 0.2724], ["Si", 0.531, 0.8144, 0.437], ["O", 0.239, 0.1518, 0.4003], ["O", 0.564, 0.4133, 0.7105], ["O", 0.3824, 0.6897, 0.9019], ["O", 0.4786, 0.3706, 0.4459], ["O", 0.2795, 0.3341, 0.2214], ["O", 0.5677, 0.7715, 0.4883], ["O", 0.4917, 0.6849, 0.5762], ["O", 0.5475, 0.5597, 0.643], ["O", 0.6831, 0.4229, 0.6267], ["O", 0.4997, 0.3218, 0.7974], ["O", 0.9205, 0.6418, 0.6238], ["O", 0.0317, 0.767, 0.8021], ["O", 0.2584, 0.2213, 0.3082], ["Si", 0.9051, 0.2761, 0.5828], ["Si", 0.4336, 0.3444, 0.748], ["O", 0.238, 0.9741, 0.3342], ["O", 0.0846, 0.4458, 0.2145], ["O", 0.666, 0.9358, 0.4114], ["O", 0.9949, 0.7169, 0.328], ["O", 0.6511, 0.22, 0.2885], ["Si", 0.7047, 0.0924, 0.7543], ["Si", 0.1024, 0.4195, 0.8141], ["O", 0.7921, 0.7764, 0.799], ["O", 0.436, 0.8015, 0.6814], ["Be", 0.4165, 0.154, 0.6024], ["O", 0.7346, 0.4696, 0.3252], ["O", 0.0741, 0.1038, 0.7553], ["Si", 0.629, 0.0842, 0.5608], ["O", 0.2189, 0.3028, 0.4756], ["O", 0.4772, 0.231, 0.3492], ["O", 0.3722, 0.8307, 0.8248], ["O", 0.0885, 0.8703, 0.4102], ["Si", 0.1378, 0.7998, 0.7568], ["O", 0.0105, 0.8795, 0.5819], ["O", 0.3839, 0.8277, 0.4487], ["O", 0.1757, 0.7047, 0.6476], ["O", 0.0033, 0.9851, 0.8403], ["O", 0.1397, 0.1472, 0.5686], ["Si", 0.5464, 0.4128, 0.6522], ["O", 0.551, 0.061, 0.7725], ["O", 0.4154, 0.083, 0.8464], ["Si", 0.3092, 0.1407, 0.3463], ["O", 0.0391, 0.7771, 0.709], ["O", 0.9801, 0.0806, 0.2954], ["Si", 0.3895, 0.6995, 0.8434], ["Si", 0.1674, 0.1465, 0.7058], ["Si", 0.8989, 0.7185, 0.5734], ["O", 0.2446, 0.6406, 0.2779], ["Si", 0.0812, 0.0087, 0.4255], ["Be", 0.8375, 0.4651, 0.6333], ["O", 0.5423, 0.732, 0.8239], ["H", 0.264, 0.6867, 0.3092], ["H", 0.8698, 0.8485, 0.2374], ["H", 0.4716, 0.9651, 0.2249], ["H", 0.3284, 0.3583, 0.1907], ["H", 0.4362, 0.7731, 0.9212], ["H", 0.9029, 0.7786, 0.9112], ["H", 0.0063, 0.5356, 0.8512], ["H", 0.5692, 0.3725, 0.8987]]}, "definitions": "The barrier for holes is the channel's valence edge less the insulator's, and that for electrons is the insulator's conduction edge less the channel's. By our own rule, the glass's valence edge passes over one filled level for every 20 anions, which in oxides usually puts it 0.2 to 0.7 eV under the highest, and with nitrogen can put it further. Its conduction edge passes over up to as many empty levels that are spread over fewer than ten atoms.", "run_times": ["r²SCAN and HSE06 on the channel in our DFT code, 2 runs (3 to 12 atoms): 8 to 30 s each on 16 vCPUs (AMD EPYC, Intel Xeon).", "melt, quench and vibrations of the glass with PET-MAD, 6 runs (124 atoms): 3,229 to 3,577 s each on 4 vCPUs (AMD EPYC).", "r²SCAN relaxation of the glass in our DFT code, 6 runs (124 atoms): 152 to 653 s each on 16 vCPUs (AMD EPYC).", "levels of the glass in our DFT code, once with HSE06 and twice with dielectric-dependent PBE0, 6 runs (124 atoms): 196 to 462 s each on 16 vCPUs (AMD EPYC, Intel Xeon).", "melt and quench of the film with PET-MAD, 16 runs (147 atoms): 2,085 to 3,299 s each on 4 vCPUs (AMD EPYC).", "relaxation of the sheet on the film with PET-MAD and D3, 16 runs (183 atoms): 360 to 866 s each on 4 vCPUs (AMD EPYC).", "r²SCAN+rVV10 relaxation of the stack in our DFT code, 16 runs (183 atoms): 58 to 315 s each on 16 vCPUs (AMD EPYC, Intel Xeon)."]}